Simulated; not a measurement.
{"formula": "NiIr", "space_group": "C2/m", "property": "Bader charges", "method": {"name": "r²SCAN, with Bader's analysis of the density", "program": "our DFT code", "known_error": "In our tests on over 100 crystals, our DFT code's and VASP's mean charges of an element differed by 0.01 e in the median, and by about 0.3 e at most, in perchlorates, where our DFT code's match a calculation with all the electrons."}, "notes": ["A Bader charge is not an oxidation state: in a salt it's usually smaller, and in an alloy it also counts how the atoms share the space.", "Our own script averages the atoms' charges, and gives any maximum of the density on a bond between two like atoms of a non-metal or metalloid to those atoms.", "Electrons between the atoms, as in an electride, count as an atom's unless the density has a maximum there.", "The values leave out spin–orbit coupling."], "caution": "The crystal's structure or ground state is in some doubt; see the notes after the results.", "values": {"mean_charges_e": {"Ni": 0.29, "Ir": -0.29}, "mean_basin_volumes_Å3": {"Ni": 9.8, "Ir": 15.3}}, "structure": {"cell": {"a": 9.472, "b": 2.696, "c": 4.396, "beta": 116.8}, "sites": [["Ni", "4i", 0.1273, 0, 0.2993], ["Ir", "4i", 0.3769, 0, 0.1997]], "relaxed_in": "r²SCAN", "starting_structure": "a calculated one from the Alexandria database"}, "ground_state": {"method": "r²SCAN", "program": "our DFT code", "energy_above_hull_meV_per_atom": 52, "magnetic_order": "antiferromagnetic"}, "notes_on_the_results": {"notes": ["The remaining notes are on the crystal's structure and ground state.", "The crystal lies 52 meV per atom above another structure of this formula, one from Alexandria in space group I4_1/amd.", "DFT often gives a metal weak moments that the real one lacks, so this one's may not be real."]}, "run_times": {"this_property": ["Our DFT code, r²SCAN single point with Bader charges (8 atoms, 2,160 k-points, spin-polarised): 88 s on 16 vCPUs (AMD EPYC)."]}}